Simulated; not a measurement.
{"formula": "SrSc2(SeO3)4", "space_group": "P-1", "property": "point defect", "of": {"defect": "interstitial O"}, "method": {"name": "r²SCAN supercell at one k-point, searched from several starting structures in PBEsol, corrected for its size, and set against HSE06's band edges", "program": "VASP 6.6.1, with our DFT code for the band edges and the permittivity, and pydefect 0.10.1 for the correction"}, "notes": ["Charges from 0 to −2 were calculated, in a supercell of 76 atoms whose images lie 10.6 Å apart. There, at one mean-value k-point, away from Γ, VASP relaxed nine defect structures with PBEsol, and then, with r²SCAN, the best at each charge that the defect held. A relaxation stops, often at its first step in the second functional, once it is predicted to gain under 4 meV more in the first or 8 meV in the second, and that gain is counted. One that runs out of steps may have up to 50 meV left. The size correction (after Kumagai and Oba) uses a static permittivity of 9 to 46 by axis.", "Only its likeliest places were calculated, so a lower one may have been missed. Only the nearest neighbours are listed, so longer bonds may be left out. HSE06 often makes so wide a gap too narrow, by a few tenths of an eV or, in the widest, by over 2 eV, so levels may lie further from one edge or both than is given, and one just inside the true gap may be missed. The edges' error also passes into the formation energies of charged states, and of those with a shallow or localised carrier.", "The remaining notes are on the crystal's structure and ground state.", "The gap in r²SCAN is typically 20 to 30% too narrow, by our tests."], "values": {"host_band_gap_eV": 5.63, "stable_charges": [0, -2], "further_charges_may_be_stable": true, "transition_levels": [{"charges": "0/-2", "above_valence_band_eV": 3.17, "below_conduction_band_eV": 2.46}], "formation_energy_with_fermi_level_at_valence_band_top_eV": {"0": 1.31, "-2": 7.64}, "formation_energy_with_fermi_level_in_mid_gap_eV": 1.31, "growth_for_these_energies": {"favours_the_defect": "most", "chemical_potentials_from_elements_at_0_K_eV": {"O": -1.1}, "in_equilibrium_with": ["O₂ gas at 1000 K and 1 bar"]}, "opposite_growth": {"chemical_potentials_from_elements_at_0_K_eV": {"O": -1.28}, "in_equilibrium_with": ["elemental Se", "solid Sc₂(SeO₃)₃ from the Materials Project", "solid Sc₂O₂(SeO₃) from OQMD"], "adds_to_formation_energy_eV": 0.18}}, "structure": {"cell": {"a": 5.323, "b": 7.026, "c": 7.769, "alpha": 85.86, "beta": 89.14, "gamma": 84.6}, "sites": [["Sr", "1a", 0, 0, 0], ["Sc", "1b", 0, 0, 0.5], ["Sc", "1e", 0.5, 0.5, 0], ["Se", "2i", 0.0111, 0.5472, 0.7337], ["Se", "2i", 0.478, 0.1924, 0.6921], ["O", "2i", 0.023, 0.7098, 0.5642], ["O", "2i", 0.1489, 0.6528, 0.8983], ["O", "2i", 0.2365, 0.9385, 0.2835], ["O", "2i", 0.2837, 0.0168, 0.6795], ["O", "2i", 0.3016, 0.4285, 0.2198], ["O", "2i", 0.4161, 0.2388, 0.9029]], "relaxed_in": "r²SCAN", "starting_structure": "a guess, made by putting other elements into another crystal's structure, and relaxing or resizing it with learned potentials"}, "ground_state": {"method": "r²SCAN", "program": "our DFT code", "energy_above_hull_meV_per_atom": 2, "magnetic_order": "none"}, "notes_on_the_results": {"notes": ["Aligned by the mean electrostatic potential, HSE06's valence-band top lies 0.58 eV below r²SCAN's, and its conduction-band bottom 0.51 eV above r²SCAN's, whose gap is 4.54 eV with the supercell's settings. Unless it is said below, a deep level stays put while those edges move, so its depth changes by that edge's shift.", "The level (0/−2) takes more than one electron at once (negative U), and there the charge −1 lies 0.49 eV higher with its hole self-trapped (and its self-interaction taken out).", "At a charge of −2, it has 1 Se at 1.65 Å, and 2 O atoms have moved 1.0 to 1.1 Å off their sites. At a charge of 0, it has 1 Se at 1.61 Å.", "These energies put the crystal 2 meV per atom above its competing phases of other formulas, which is within the functional's error, so it is taken as level with them, which narrows the chemical potentials' range or fixes them. From its element at 0 K, whatever else that would form, it costs 1.10 eV less.", "The following capture's numbers are only for information, and aren't settled, since one of its two states is never stable. At a charge of −1 the defect can capture an electron from the conduction-band bottom, which frees 2.95 eV. The atoms then move, by 8.4 amu^½ Å in mass-weighted distance, and give 1.78 eV to phonons, so the emission peaks at 1.17 eV. Of that relaxation, 0.50 eV is the correction for the cell's size, mostly for the ions' polarisation beyond it. The motion and its forces are only those within the cell. By the forces that set off that motion, the phonons' mean energy is 58 meV, and so the Huang–Rhys factor is 31. That makes the band 0.75 eV wide at half its height in the cold, and 0.84 eV at 300 K. The two states' parabolas cross 0.19 eV up, which is the classical barrier to capture without light. Any error in HSE06's gap passes into these energies. This capture is at the level (−1/−2), 2.68 eV above the valence-band top and 2.95 eV below the conduction-band bottom. That isn't among the levels above, since the state at a charge of −1 misses being stable by 0.49 eV where it comes nearest. In that state the hole traps itself. 26% of its orbital is on one O, with 22% on one Se, 32% in all on two more O and 9% on one Sc nearby. The first O's bond to Sc, of 1.92 Å, lengthens by 0.03 Å, and its bond to Se, of 1.94 Å, lengthens by 0.63 Å. The angle between those two bonds closes from 106° to 91°. A bond forms between one O and one Se, which close from 2.64 to 1.98 Å. A bond breaks between one O and one Se, which part from 1.94 to 2.57 Å.", "No run was made at a positive charge, since the search stops where PBEsol shows no level of the defect's own for more holes, so such a state isn't ruled out.", "With the Fermi level at the valence-band top, the formation energy is 4.97 eV at a charge of −1. By these runs that charge is never stable.", "O₂ is taken as no richer than at 1000 K and 1 bar, and all else is at 0 K. With the Fermi level less than 1.81 eV below the conduction-band bottom its energy is below zero, so it would form until it had pushed the Fermi level back."], "on_the_method": {"known_error": "This sort of defect wasn't checked systematically, but donors' levels deeper than 0.1 eV were 0.4 eV from measured ones on average, and anion vacancies' 0.6 eV; formation energies were 0.5 eV off for Schottky and Frenkel pairs, nearly all in halides, and a like calculation of neutral oxygen vacancies was 0.8 eV off."}}, "run_times": {"this_property": ["Our DFT code, r²SCAN single point (19 atoms, 36 k-points): 10 s on 4 vCPUs (Intel Xeon).", "Our DFT code, HSE06 single point with band energies (19 atoms, 24 k-points, bands at 4 k-points): 1.9 min on 16 vCPUs (AMD EPYC).", "Our DFT code, r²SCAN single point with band energies (19 atoms, 64 k-points, bands at 4 k-points): 9 s on 16 vCPUs (AMD EPYC).", "Our DFT code, r²SCAN DFPT Γ-point phonons, permittivity and Born charges with their ground state (19 atoms, 36 k-points, further k-points of its own for the field's response): 46 s on 16 vCPUs (AMD EPYC).", "pydefect, finite-size charge corrections, 15 runs: 2 to 7 s each on 4 vCPUs (AMD EPYC), summing to 64 s.", "Its runs, timed or not, include those on the perfect crystal, and any on an element, but not those behind its hull of competing phases."]}}